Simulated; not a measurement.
{"material": "amorphous Ga₀.₉Al₀.₁O₀.₉₁N₀.₃₉ on Si", "family": "amorphous insulators on silicon, germanium and other cubic channels", "design": {"channel": "Si", "host": "Ga", "guest": "Al", "share": 0.1, "nitrogen": 0.3}, "what": "band alignment of amorphous Ga₀.₉Al₀.₁O₀.₉₁N₀.₃₉ and Si(001), as the mean of 10 stacks", "method": "A stack is periodic, with two abrupt interfaces on Si(001), and has no native oxide, interlayer, hydrogen or fixed charge. The insulator has just enough extra anions to take the electrons of the faces' cut bonds. The insulator was melted and quenched between the faces by the learned potential PET-MAD, with every mass set to 25 u, under restraints that keep the channel whole, its back bonds free of anions, the anions apart and the film unpolarised. Then r²SCAN relaxed it for up to about eight steps at one k-point, with the channel's inner planes held, and lined up the two sides by the potentials at their atoms. The insulator's edges are medians over 6 cells of the glass alone, which PET-MAD quenched and r²SCAN relaxed. They are from PBE0 with 1/ε∞ of exact exchange, in one snapshot of PET-MAD's zero-point and 300 K vibrations. The channel's edges are HSE06's at r²SCAN's lattice, with the valence edge raised as spin–orbit coupling raises r²SCAN's. The code is our DFT code, but for the channel's lattice and spin–orbit shift and the glass's ε∞, which are VASP's. The optical permittivity is from r²SCAN in VASP.", "check_against_measurements": {"summary": "This method failed its check, against internal photoemission from one group on 12 channels and photoemission from seven groups on silicon. Between channels, a change in the insulator's conduction edge over the channel's valence edge was 0.68 eV off (root mean square), where 0.5 was allowed and predicting no change gives 0.70. A change of insulator was 0.69 eV off for electrons, against 0.64, and 0.87 for holes, against 0.92. Without silica, both were about twice as far off as predicting no change. Against internal photoemission, the conduction edges of insulators other than silica lay 0.5 eV too low on silicon, on average, and 0.5 eV too high on germanium. Barriers for holes were 0.7 eV too high on average, and Al₂O₃'s and HfO₂'s on silicon 0.9 to 2.3 eV too high. Nine of the alloy channels weren't compared, SiGe among them. The channel's gap, which the barrier for electrons subtracts, is unchecked, as are the density, the permittivity and the bonds.", "properties": {}}, "caveats": ["The potential feels no long-range field, and it sets where the ions near the interface end up, and so the interface's dipole. Melting eight pairs again in r²SCAN moved their mean barriers by up to 0.7 eV, and the standard errors leave that out.", "A stack has a gap if r²SCAN gives it over 0.3 eV at its one k-point. The others are averaged in, and the mean is unsound if they are the majority.", "By our own rule, a cell is partly crystallised if its cations' strongest Bragg peak is over half a perfect crystal's. Glassy ones have 0.15 to 0.4 of it, and some lie between.", "The hybrid's gaps of these glasses can miss those of real films by about 2 eV either way. Silica's is 9.9 eV against a measured 8.9 (Afanas'ev and Stesmans, 2000)."], "percent_of_stacks_with_a_gap": 0.0, "channel_gap_ev": 1.117, "values": {"electron_barrier_ev": null, "hole_barrier_ev": null, "insulator_gap_ev": 3.426, "density_g_cm3": 4.763, "optical_permittivity": 3.871}, "standard_errors_of_sampling": {"electron_barrier_ev": 0.121, "hole_barrier_ev": 0.111, "insulator_gap_ev": 0.062, "density_g_cm3": 0.085, "optical_permittivity": 0.071}, "standard_deviation_between_stacks_ev": 0.344, "with_the_glass_edges_from": {"r2scan": {"electron_barrier_ev": null, "hole_barrier_ev": null}, "hse06": {"electron_barrier_ev": null, "hole_barrier_ev": null}, "dielectric_dependent_pbe0_at_rest": {"electron_barrier_ev": null, "hole_barrier_ev": null}}, "partly_crystallised_but_counted_with_the_rest": {"stacks": "0 of 10", "cells_of_the_glass": "0 of 6"}, "definitions": "The barrier for holes is the channel's valence edge less the insulator's, and that for electrons is the insulator's conduction edge less the channel's. By our own rule, the glass's valence edge passes over one filled level for every 20 anions, which in oxides usually puts it 0.2 to 0.7 eV under the highest, and with nitrogen can put it further. Its conduction edge passes over up to as many empty levels that are spread over fewer than ten atoms.", "notes_on_the_results": {"why_null": "Most of this design's stacks have no gap, so charge can cross their interfaces and pin the line-up. The mean barriers are left null, as are those of each stack with no gap."}, "run_times": ["r²SCAN and HSE06 on the channel's crystal in our DFT code (8 atoms): 26 s on 16 vCPUs (Intel Xeon).", "melt, quench and vibrations of the glass with PET-MAD, 6 runs (129 atoms): 1,239 to 4,733 s each on 4 vCPUs (AMD EPYC, Intel Xeon).", "r²SCAN relaxation of the glass in our DFT code, 6 runs (129 atoms): 116 to 1,002 s each on 16 vCPUs (AMD EPYC, Intel Xeon).", "levels of the glass in our DFT code, once with HSE06 and twice with dielectric-dependent PBE0, 6 runs (129 atoms): 725 to 1,958 s each on 16 vCPUs (AMD EPYC, Intel Xeon).", "melt and quench of the insulator on the channel with PET-MAD, 10 runs (247 atoms): 1,056 to 2,145 s each on 16 vCPUs (AMD EPYC).", "r²SCAN relaxation of the stack in our DFT code, 10 runs (247 atoms): 146 to 595 s each on 16 vCPUs (AMD EPYC, Intel Xeon)."]}